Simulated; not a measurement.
{"formula": "Na3Mn2SbS6", "space_group": "C2/m", "property": "effective masses", "method": {"name": "r²SCAN without spin–orbit coupling or phonons, as the bare bands' conductivity masses, averaged over each edge's carriers at 300 K", "program": "The DFT code and BoltzTraP2 26.3.1", "known_error": "We have no test on magnets, whose masses depend strongly on the functional."}, "notes": ["A carrier's mass is the harmonic mean over directions.", "The distance to the next band is the least at one k-point, among the states within 0.1 eV of the edge.", "The moments are held in their order, which a real crystal may have lost at 300 K. Another order, even of nearly the same energy, can halve or double a heavy mass.", "Coordinates of k are in the reciprocal axes of the conventional cell.", "The remaining notes are on the crystal's structure and ground state.", "r²SCAN can choose the wrong magnetic order, or give one to a crystal that really has none."], "caution": "Some of these results are doubtful; see the notes after them.", "structure": {"cell": {"a": 6.5, "b": 11.247, "c": 6.923, "beta": 108.3}, "sites": [["Na", "2a", 0, 0, 0], ["Na", "4g", 0, 0.3339, 0], ["Mn", "4h", 0, 0.1667, 0.5], ["Sb", "2d", 0, 0.5, 0.5], ["S", "4i", 0.2475, 0, 0.7125], ["S", "8j", 0.233, 0.338, 0.715]], "relaxed_in": "r²SCAN", "starting_structure": "a calculated one from the Alexandria database"}, "values": {"electron_mass_mₑ": 1.3, "electron_masses_by_direction_mₑ": {"at 7° from the normal to the bc plane": 0.85, "along b": 1.6, "at 7° from c": 2.3}, "electron_density_of_states_mass_mₑ": 2.2, "effective_density_of_conduction_states_at_300_K_per_cm3": 8.4e+19, "conduction_bottom_at": "near k = (0.64, 0, −0.51)", "distance_to_the_next_conduction_band_of_its_spin_eV": 2.22, "hole_mass_mₑ": 1.7, "hole_masses_by_direction_mₑ": {"along [101]": 1.2, "along b": 1.2, "at 3° from [10−1]": 6.9}, "hole_density_of_states_mass_mₑ": 1.9, "effective_density_of_valence_states_at_300_K_per_cm3": 6.5e+19, "valence_top_at": "zone-boundary point k = (0, 1, 0)", "distance_to_the_next_valence_band_of_its_spin_eV": 0.09}, "ground_state": {"method": "r²SCAN", "program": "dft", "energy_above_hull_meV_per_atom": 39, "magnetic_order": "antiferromagnetic"}, "notes_on_the_results": {"notes": ["The gap of these bands, 0.38 eV, is well under HSE06's, 1.19, so their edges may be other states than the real ones, or have other shapes.", "The real crystal may be a metal, without these band edges.", "The remaining notes are on the crystal's structure and ground state.", "Without a U, the gap in r²SCAN of a compound with moments on an open d shell can be several times too narrow."]}, "run_times": {"this_property": ["r²SCAN single point with band energies, 5 runs (12 atoms, 180 k-points, spin-polarised): from 36 s (bands at 279 k-points) to 56 s (bands at 320 k-points) on 16 vCPUs (Intel Xeon), summing to 3.9 min.", "BoltzTraP2, band interpolation and Boltzmann transport (12 atoms, 6 bands, 575 irreducible k-points): 8 s on 4 vCPUs (AMD EPYC).", "Together these used 63 vCPU-minutes."]}}